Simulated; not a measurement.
{"formula": "CsCo(SO4)2", "space_group": "P-1", "property": "effective masses", "method": {"name": "r²SCAN+U without spin–orbit coupling or phonons, as the bare bands' conductivity masses, averaged over each edge's carriers at 300 K", "program": "The DFT code and BoltzTraP2 26.3.1"}, "notes": ["A carrier's mass is the harmonic mean over directions.", "The distance to the next band is the least at one k-point, among the states within 0.1 eV of the edge.", "The moments are held in their order, which a real crystal may have lost at 300 K. Another order, even of nearly the same energy, can halve or double a heavy mass.", "Values are capped at 50 mₑ. A heavier mass is only rough, and the interpolation's noise can make it far too light.", "These masses can depend strongly on the U, and with the same U two codes differed by a quarter in one of our tests. Real carriers in such a crystal may hop as small polarons, which are left out.", "The remaining notes are on the crystal's structure and ground state.", "In our tests on oxides, the gap in r²SCAN with a U missed measured ones by 0.5 eV on average, and was about as often too wide as too narrow.", "r²SCAN+U can choose the wrong magnetic order, or give one to a crystal that really has none.", "With a U, an order of the d orbitals can distort a crystal far more than it really does."], "caution": "Some of these results are doubtful; see the notes after them.", "structure": {"cell": {"a": 4.829, "b": 4.846, "c": 8.874, "alpha": 88.99, "beta": 88.99, "gamma": 60.88}, "sites": [["Cs", "1a", 0, 0, 0], ["Co", "1b", 0, 0, 0.5], ["S", "2i", 0.3297, 0.3412, 0.3118], ["O", "2i", 0.063, 0.6454, 0.3637], ["O", "2i", 0.2818, 0.0748, 0.3713], ["O", "2i", 0.3331, 0.3325, 0.1479], ["O", "2i", 0.366, 0.7009, 0.6324]], "relaxed_in": "r²SCAN+U (U = 2.3 eV on Co)", "starting_structure": "a calculated one, made by putting other elements into a structure from the Materials Project or the Crystallography Open Database and relaxing it with the learned potential PET-OMat"}, "values": {"electron_mass_mₑ": "over 50", "electron_masses_by_direction_mₑ": {"at 3° from [110]": 32, "at 4° from [1−10]": "over 50", "at 2° from the normal to the ab plane": "over 50"}, "electron_density_of_states_mass_mₑ": 21, "effective_density_of_conduction_states_at_300_K_per_cm3": 2.5e+21, "distance_to_the_next_conduction_band_of_its_spin_eV": 0.16, "hole_mass_mₑ": 9.6, "hole_masses_by_direction_mₑ": {"at 14° from a": 5.2, "at 7° from the normal to the ab plane": 13, "at 13° from the normal to the ac plane": 23}, "hole_density_of_states_mass_mₑ": 13, "effective_density_of_valence_states_at_300_K_per_cm3": 1.2e+21, "distance_to_the_next_valence_band_of_its_spin_eV": 0.0}, "ground_state": {"method": "r²SCAN+U", "program": "dft", "energy_above_hull_meV_per_atom": 3, "magnetic_order": "antiferromagnetic", "kind_of_order_is_decided_in_this_method": false}, "notes_on_the_results": {"notes": ["Electrons: 32.2 mₑ at 3° from [110], 270 at 4° from [1−10] and 4300 at 2° from the normal to the ab plane, with a harmonic mean of 86. Their density-of-states mass, with all bands and valleys, is 21.4 mₑ. At the edge's own wavevector, the next band of its spin lies 0.21 eV higher. Among the states within 0.1 eV of the edge, that vertical distance falls to about 0.16 eV.", "The gap of these bands, 1.44 eV, is well under HSE06's, 2.72, but HSE06 can overstate the gaps of such compounds, so either may be the nearer.", "The magnetic cell is twice as large as the crystal's primitive cell. That folds the bands, so the next band can be the same one, brought from another wavevector.", "The remaining notes are on the crystal's structure and ground state.", "The crystal's relaxation began in space group P-3 with 12 atoms in the primitive cell, and didn't keep that symmetry."], "on_the_method": {"known_error": "We have no test on magnets or on bands as narrow as its electrons' and holes', whose masses depend strongly on the functional and the U, and whose real carriers often hop as small polarons."}}, "run_times": {"this_property": ["r²SCAN+U single point with band energies, 5 runs (24 atoms, 128 k-points, spin-polarised): from 46 s (bands at 28 k-points) to 2.9 min (bands at 320 k-points) on 16 vCPUs (Intel Xeon), summing to 8.3 min.", "BoltzTraP2, band interpolation and Boltzmann transport (24 atoms, 20 bands, 368 irreducible k-points): 11 s on 4 vCPUs (AMD EPYC).", "Together these used 2.2 vCPU-hours."]}}